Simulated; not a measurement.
{"formula": "Ba2TiO4", "space_group": "P2_1/c", "property": "lattice thermal conductivity", "of": {"temperature_K": 300}, "method": {"name": "the phonons' Boltzmann equation with three-phonon, four-phonon and isotope scattering, and wave-like tunnelling between branches, on forces from r²SCAN", "program": "The DFT code, phono3py 4.13 and FourPhonon 1.3, with our own scripts for the force constants", "known_error": "In our test of r²SCAN near 300 K on 7 crystals with such strongly damped phonons, it was typically a factor of 1.4 from the measured value, and mostly too low."}, "notes": ["The conductivity is a mean over directions, for the perfect lattice as it is at 0 K, whether or not that survives to this temperature.", "The force constants were fitted to the forces in 70 randomly displaced supercells, with Born charges found by perturbation theory with r²SCAN.", "The strongest bonds set the cubic forces' share, which says little of a loosely held atom.", "The carriers' medians are weighted by the heat that each mode carries, and that of the free path needn't be the product of the other two. These medians follow whichever modes still carry the heat, so more scattering can raise them.", "Branches are counted from the lowest at each wavevector.", "The phonons' mesh has 245 wavevectors, and a listed mode's share of the heat is that of all its equivalent wavevectors together. The modes nearest Γ also stand for the longer waves that the mesh misses, so their shares, and those of the lowest frequencies, depend on the mesh.", "Tunnelling between branches is in the conductivity, and is left out of the shares of the heat and of the medians. Tunnelling isn't calculated again for any figure in grains, with one isotope or without four-phonon scattering.", "The grains' walls are taken to scatter every phonon.", "Wavevectors q are in the reciprocal axes of the conventional cell.", "The remaining notes are on the crystal's structure and ground state.", "In a wide-gap oxide of Ti, V, Nb, Ta, Mo or W, the gap in r²SCAN is typically 0 to 15% below the measured edge of absorption, by our tests."], "caution": "Some of these results are doubtful; see the notes after them.", "values": {"conductivity_W_per_m_K": 1.3, "conductivity_by_axis_W_per_m_K": {"a": 1.1, "b": 1.6, "c": 1.1}, "principal_conductivities_W_per_m_K": [1.1, 1.1, 1.6], "isotopically_pure_conductivity_W_per_m_K": 1.3, "conductivity_in_100_nm_grains_W_per_m_K": 1.1, "lattice_thermal_diffusivity_mm2_per_s": 0.65, "isochoric_heat_capacity_MJ_per_m3_K": 1.92, "heat_carriers": {"median_free_path_nm": 13, "median_speed_km_per_s": 2.1, "median_lifetime_ps": 5.6, "percent_of_heat_capacity_that_carries_half_the_heat": 0.61}, "frequency_below_which_heat_is_carried_cm-1": {"50%": 40, "90%": 289}, "percent_of_heat_by_frequency_cm-1": {"0 to 50": 64, "50 to 100": 17, "100 to 150": 5, "150 to 200": 3, "200 to 250": 2, "250 to 300": 1, "300 to 350": 3, "350 to 400": 3, "over 400": 4}, "percent_of_heat_by_branch": {"1": 23, "2": 24, "3": 18, "4": 2, "5": 3, "6": 1, "7 to 84": 28}, "modes_that_carry_the_most_heat": [{"branch": 3, "at": "q = (0, 0, 1/5)", "equivalent_wavevectors": 2, "frequency_cm-1": 29, "speed_km_per_s": 4.3, "lifetime_ps": 18, "percent_of_heat": 4.3}, {"branch": 1, "at": "q = (0, 1/7, 0)", "equivalent_wavevectors": 2, "frequency_cm-1": 14, "speed_km_per_s": 2.3, "lifetime_ps": 48, "percent_of_heat": 3.3}, {"branch": 3, "at": "q = (0, 1/7, 0)", "equivalent_wavevectors": 2, "frequency_cm-1": 32, "speed_km_per_s": 4.9, "lifetime_ps": 11, "percent_of_heat": 3.2}, {"branch": 2, "at": "q = (0, 0, 1/5)", "equivalent_wavevectors": 2, "frequency_cm-1": 16, "speed_km_per_s": 2.4, "lifetime_ps": 41, "percent_of_heat": 3.0}, {"branch": 2, "at": "q = (0, 1/7, 0)", "equivalent_wavevectors": 2, "frequency_cm-1": 16, "speed_km_per_s": 2.6, "lifetime_ps": 32, "percent_of_heat": 2.6}, {"branch": 2, "at": "q = (1/7, 0, −1/5)", "equivalent_wavevectors": 2, "frequency_cm-1": 21, "speed_km_per_s": 2.5, "lifetime_ps": 25, "percent_of_heat": 2.5}, {"branch": 3, "at": "q = (0, 1/7, 1/5)", "equivalent_wavevectors": 4, "frequency_cm-1": 40, "speed_km_per_s": 4.0, "lifetime_ps": 6.7, "percent_of_heat": 2.4}, {"branch": 2, "at": "q = (0, 1/7, 1/5)", "equivalent_wavevectors": 4, "frequency_cm-1": 24, "speed_km_per_s": 2.6, "lifetime_ps": 14, "percent_of_heat": 2.2}], "heat_capacity_weighted_anharmonic_linewidth_percent_of_frequency": 4.9, "cubic_forces_at_classical_thermal_displacements_percent_of_harmonic": 17, "four_phonon_percent_of_heat_carrying_phonons_scattering": 12, "tunnelling_percent_of_conductivity": 29}, "structure": {"cell": {"a": 6.147, "b": 7.682, "c": 11.873, "beta": 117.45}, "sites": [["Ba", "4e", 0.0252, -0.0011, 0.3007], ["Ba", "4e", 0.3069, 0.1595, 0.0744], ["Ti", "4e", 0.3434, 0.72, 0.0828], ["O", "4e", 0.1425, 0.6754, 0.6375], ["O", "4e", 0.2591, 0.6813, 0.428], ["O", "4e", 0.2791, 0.0091, 0.5656], ["O", "4e", 0.3336, 0.2397, 0.8116]], "relaxed_in": "r²SCAN", "starting_structure": "a measured one from the Crystallography Open Database"}, "ground_state": {"method": "r²SCAN", "program": "dft", "energy_above_hull_meV_per_atom": 0, "magnetic_order": "none"}, "notes_on_the_results": {"notes": ["The direction of the lowest principal value lies 31° from the normal to b and c.", "The conductivity would be 11% higher without four-phonon scattering, and unchanged in the relaxation-time approximation.", "Our own correction for the longest sound waves, which phono3py's mesh samples poorly, gives 12% of the conductivity.", "At 300 K its phonons are strongly damped. Heat then also shifts their frequencies, which is left out, and can change the value by a third or more.", "A separate calculation of its harmonic spectrum, by frozen waves, found no imaginary mode at its own wavevectors."]}, "run_times": {"this_property": ["Drawing of randomly displaced supercells: 3 s on 4 vCPUs (AMD EPYC).", "r²SCAN single point, 74 runs: from 11 s (84 atoms, 2 k-points) to 87 s (140 atoms, 6 k-points) on 16 vCPUs, summing to 41 min.", "r²SCAN DFPT permittivity and Born charges with their ground state (28 atoms, 24 k-points): 2.4 min on 16 vCPUs (AMD EPYC).", "phono3py and FourPhonon, phonon Boltzmann transport with three-phonon scattering and randomly sampled four-phonon processes, after a fit of force constants to given forces (28 atoms, 245 three-phonon q-points): 9.3 min on 16 vCPUs (AMD EPYC).", "Together these used 14 vCPU-hours."]}}